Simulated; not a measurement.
{"formula": "Cs2KTlBi2", "space_group": "Ibam", "property": "Bader charges", "method": {"name": "r²SCAN+rVV10, with Bader's analysis of the density", "program": "our DFT code", "known_error": "In our tests on over 100 crystals, our DFT code's and VASP's mean charges of an element differed by 0.01 e in the median, and by about 0.3 e at most, in perchlorates, where our DFT code's match a calculation with all the electrons."}, "notes": ["A Bader charge is not an oxidation state: in a salt it's usually smaller, and in an alloy it also counts how the atoms share the space.", "Our own script averages the atoms' charges, and gives any maximum of the density on a bond between two like atoms of a non-metal or metalloid to those atoms.", "The values leave out spin–orbit coupling.", "The remaining notes are on the crystal's structure and ground state.", "Without spin–orbit coupling, the gap in r²SCAN+rVV10 of a compound of Pb, Bi or Po can be far wider than the real one, as it is in PbTe and Bi₂Te₃.", "With spin–orbit coupling a gap in r²SCAN+rVV10 is usually too narrow, so it needn't be nearer the real one than the gap without."], "structure": {"cell": {"a": 8.07, "b": 17.053, "c": 7.828}, "sites": [["Cs", "8j", 0.2496, 0.333, 0], ["K", "4a", 0, 0, 0.25], ["Tl", "4b", 0.5, 0, 0.25], ["Bi", "8j", 0.2042, 0.6004, 0]], "relaxed_in": "r²SCAN+rVV10", "starting_structure": "a calculated one from the Alexandria database"}, "values": {"mean_charges_e": {"Cs": 0.69, "K": 0.71, "Tl": 0.0, "Bi": -1.04}, "mean_basin_volumes_Å3": {"Cs": 45.6, "K": 23.4, "Tl": 31.6, "Bi": 59.8}}, "ground_state": {"method": "r²SCAN+rVV10", "program": "our DFT code", "energy_above_hull_meV_per_atom": 3, "magnetic_order": "none"}, "run_times": {"this_property": ["Our DFT code, r²SCAN+rVV10 single point with Bader charges (12 atoms, 75 k-points): 28 s on 4 vCPUs (AMD EPYC)."]}}